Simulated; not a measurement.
{"material": "amorphous SiO₂/largely crystalline HfO₂ with an oxide layer of Li, at 3.6×10¹⁴ cations/cm²", "family": "thinner and thicker dipole layers between amorphous silica and largely crystalline hafnia", "design": {"dopant": "Li", "codopant": null, "share": 50, "cations": 4}, "added_cations_1e14_per_cm2": {"Li": 3.63}, "method": "Learned potentials made this structure. NEP89 quenched the two films, and PET-MAD relaxed them, and then, with every mass set to 25 u, melted the middle of the stack at 5000 K, held it at 3200 K for 4.5 ps, cooled it to 1400 K in 9 ps and then to 100 K, and relaxed it. r²SCAN at 500 eV (PAW, Γ point, dipole correction) then relaxed it for up to 12 steps, towards 0.12 eV/Å. Atoms tagged 0 stayed where the potentials put them, and those tagged 2 moved as one body. The undoped stacks' and crystalline oxides' values were calculated beforehand in the DFT code, with the same PAW files. A threshold shift is the vacuum step of a blank, which is the same stack with a layer of HfO₂, less this stack's. The blank's layer has as many cations as this one. What HSE06 adds to the blank is taken from a blank with eight. No cell was tested for whether bonds still join the silica to the hafnia.", "check_against_measurements": "At this dose the method failed its check. With La, Al and Y, mean shifts from the blank were 0.165 V off, where predicting no shift gives 0.166, though the three came out in the measured order. From the stack with no layer, which wasn't the check's zero, they were 0.05 V off. The measured values were interpolated or scaled from other doses, and the other elements and quantities are unchecked at this one. No measured shift was compared for Li.", "limits": "There is no silicon channel, gate metal or fixed charge, and the layer was put at the interface by hand. The potentials have no explicit long-range electrostatics. PET-MAD's energies favour large dipoles more than r²SCAN's do, so it probably exaggerates differences between layers. The slab's free faces can set its gap. The melt's height is fixed by an assumed volume for each oxide, which the added thickness mostly repeats.", "note": "This is one small glass. Its step scatters from glass to glass by 0.6 to 1.2 V, depending on the layer, so only the mean of many is a prediction. A state's shares are as the DFT code divides it among the atoms, and another division would give other shares.", "zero_of_the_shifts": "The blank only adds HfO₂ to HfO₂, which should shift nothing, yet its vacuum step lies 0.21 ± 0.05 V from that of the stack with no layer, for an unknown cause. So the zero of these shifts is unsure by about that much, and those from the blank were mostly more negative than the measured ones.", "threshold_shift_of_all_cells_V": {"mean": -0.721, "standard_error": 0.085, "cells": 127, "mean_from_the_stack_with_no_layer": -0.509}, "r2SCAN": {"vacuum_step_hafnia_less_silica_eV": -1.746, "slab_gap_eV": 3.578, "highest_filled_state_shares": {"Si": 0.04, "O": 0.9, "Hf": 0.03, "Li": 0.03}, "lowest_empty_state_shares": {"Si": 0.0, "O": 0.4, "Hf": 0.6, "Li": 0.0}, "threshold_shift_V": 0.514, "largest_force_left_eV_per_angstrom": 0.048, "dopants": {"Li": {"effective_coordination_number": 2.67, "oxygen_bond_angstrom": 1.92, "share_of_its_oxygens_on_Si": 0.86, "share_of_its_oxygens_on_Hf": 0.29}}, "Si_O_Si_bridges": 44, "oxygens_on_one_Si": 8, "O_O_bonds": 0}, "structure_from_the_learned_potentials": {"cell_angstrom": [10.5, 10.5, 27.0], "elements": "Si Si O O Si O Si O Si Si O O O O O O Si O O Si O O Si O O O O O Si O O O O Si O O Si Si O O Si O Si Si O O Si Si O O O O O O Si O O O O O O O Si O O Si O Si Si O O Si O O O Hf Hf O Hf Hf O Hf Hf O O O O O O Hf O O O O O O O O O Hf Hf O O O Hf Hf O O O Hf O O O O Hf O Hf O O Hf Hf O Hf Hf Hf Hf O O O O O Hf O Hf O O O O O Hf O O O Hf Li Li O Li Li O", "tags": "101011110001111000100001101100000001100111100011101010011100011000010001112212221112122122111221222121121112122221211122121121211122221121211122111111", "positions_angstrom": [[1.029, 5.101, 13.095], [3.743, 7.962, 6.123], [0.386, 1.983, 10.805], [6.683, 7.696, 8.018], [8.722, 6.54, 13.664], [1.224, 7.778, 9.48], [6.052, 9.822, 12.182], [2.708, 5.615, 9.13], [7.82, 4.75, 7.176], [2.595, 2.684, 7.452], [5.491, 1.182, 6.289], [2.558, 0.712, 12.27], [4.912, 5.655, 12.444], [5.106, 0.548, 12.715], [6.08, 9.987, 10.484], [7.615, 5.301, 8.694], [2.109, 6.927, 8.432], [10.08, 1.79, 8.289], [6.211, 6.869, 10.402], [6.416, 6.373, 8.902], [4.412, 10.348, 8.251], [3.906, 3.559, 7.772], [4.159, 0.345, 6.715], [0.768, 10.267, 9.253], [5.54, 8.28, 12.455], [9.396, 4.462, 7.013], [3.977, 3.035, 12.529], [4.256, 1.375, 10.437], [6.806, 7.455, 6.406], [1.114, 6.364, 7.3], [6.284, 1.548, 8.786], [2.072, 2.208, 8.889], [2.573, 7.153, 5.271], [4.028, 4.717, 8.892], [5.128, 5.672, 8.24], [8.255, 5.475, 14.816], [10.459, 8.826, 9.389], [6.64, 1.864, 7.22], [7.368, 5.939, 6.151], [2.3, 5.114, 11.998], [1.683, 0.573, 13.638], [10.159, 6.087, 12.98], [10.227, 2.293, 12.264], [9.496, 8.738, 6.478], [3.752, 9.564, 5.823], [1.523, 3.654, 6.779], [3.949, 1.48, 12.029], [0.726, 1.394, 9.366], [4.384, 4.247, 10.375], [0.493, 5.216, 5.083], [8.586, 8.05, 14.278], [6.892, 3.44, 6.943], [1.77, 9.6, 14.314], [9.544, 8.254, 8.039], [1.056, 6.641, 5.708], [7.505, 6.419, 12.554], [9.381, 8.906, 10.552], [0.467, 3.579, 12.979], [3.296, 7.754, 7.687], [2.926, 1.389, 6.562], [8.011, 1.134, 6.823], [0.149, 0.946, 13.179], [3.825, 4.542, 11.886], [10.473, 7.84, 5.526], [5.292, 7.533, 5.79], [9.605, 1.288, 6.795], [10.063, 10.273, 6.413], [5.239, 0.536, 9.494], [0.107, 3.94, 6.075], [7.954, 8.522, 5.936], [10.096, 2.412, 5.686], [6.022, 6.773, 12.029], [0.681, 2.214, 18.284], [7.418, 10.043, 12.968], [1.982, 3.932, 20.1], [8.702, 0.431, 21.482], [7.116, 1.896, 16.376], [4.7, 7.437, 19.906], [3.455, 0.433, 21.491], [6.116, 2.183, 20.381], [3.467, 5.723, 17.943], [1.745, 8.999, 16.199], [1.958, 2.36, 16.39], [9.953, 3.935, 19.896], [5.891, 0.221, 16.1], [9.952, 0.434, 19.9], [4.751, 2.187, 21.858], [5.778, 9.121, 18.312], [4.701, 0.437, 19.904], [0.869, 5.683, 20.382], [1.753, 5.529, 14.44], [8.446, 0.007, 16.47], [8.731, 2.316, 17.558], [9.95, 7.434, 19.897], [1.981, 7.435, 20.102], [3.228, 3.993, 16.203], [9.999, 2.186, 21.856], [7.559, 9.184, 21.906], [7.559, 5.679, 21.911], [7.353, 9.037, 15.586], [6.116, 9.183, 20.384], [3.474, 1.989, 17.66], [6.18, 3.972, 16.432], [2.308, 2.184, 21.917], [9.845, 7.27, 17.809], [9.949, 0.544, 17.744], [0.618, 3.915, 16.272], [2.31, 9.184, 21.916], [2.352, 1.674, 14.618], [3.454, 7.434, 21.493], [7.231, 0.433, 20.09], [4.701, 3.941, 19.906], [1.981, 0.434, 20.103], [7.549, 2.369, 14.658], [0.868, 2.183, 20.385], [5.909, 2.11, 18.238], [7.092, 5.82, 16.486], [5.915, 5.834, 18.212], [10.0, 9.18, 21.856], [8.705, 7.43, 21.483], [9.922, 3.907, 17.831], [7.558, 2.181, 21.905], [4.728, 0.333, 17.796], [4.532, 7.5, 17.65], [0.867, 9.183, 20.385], [2.006, 5.68, 16.388], [7.231, 3.933, 20.091], [3.092, 7.424, 16.138], [5.9, 7.474, 16.006], [3.286, 9.453, 17.504], [7.228, 7.431, 20.098], [3.454, 3.933, 21.492], [10.0, 5.681, 21.853], [8.704, 3.931, 21.481], [0.688, 5.667, 18.238], [8.166, 7.831, 16.947], [4.751, 5.684, 21.868], [0.534, 7.353, 16.23], [2.308, 5.684, 21.912], [4.589, 3.936, 17.719], [0.296, 9.136, 18.16], [8.663, 5.462, 17.697], [4.753, 9.186, 21.862], [6.114, 5.681, 20.389], [9.173, 9.555, 12.355], [8.268, 3.711, 13.688], [8.684, 2.536, 12.224], [7.692, 8.828, 9.706], [7.529, 1.445, 13.104], [0.926, 0.472, 16.453]]}, "structure_after_r2SCAN": {"cell_angstrom": [10.5, 10.5, 27.0], "elements": "Si Si O O Si O Si O Si Si O O O O O O Si O O Si O O Si O O O O O Si O O O O Si O O Si Si O O Si O Si Si O O Si Si O O O O O O Si O O O O O O O Si O O Si O Si Si O O Si O O O Hf Hf O Hf Hf O Hf Hf O O O O O O Hf O O O O O O O O O Hf Hf O O O Hf Hf O O O Hf O O O O Hf O Hf O O Hf Hf O Hf Hf Hf Hf O O O O O Hf O Hf O O O O O Hf O O O Hf Li Li O Li Li O", "tags": "101011110001111000100001101100000001100111100011101010011100011000010001112212221112122122111221222121121112122221211122121121211122221121211122111111", "positions_angstrom": [[1.09, 4.871, 13.036], [3.743, 7.962, 6.123], [0.468, 1.826, 10.812], [6.683, 7.696, 8.018], [8.797, 6.315, 13.558], [1.234, 7.762, 9.491], [6.084, 9.687, 12.162], [2.716, 5.618, 9.14], [7.82, 4.75, 7.176], [2.595, 2.684, 7.452], [5.491, 1.182, 6.289], [2.637, 0.49, 12.19], [4.929, 5.53, 12.441], [5.166, 0.427, 12.713], [6.108, 9.912, 10.462], [7.615, 5.301, 8.694], [2.109, 6.927, 8.432], [10.08, 1.79, 8.289], [6.206, 6.822, 10.408], [6.416, 6.373, 8.902], [4.412, 10.348, 8.251], [3.906, 3.559, 7.772], [4.159, 0.345, 6.715], [0.786, 10.228, 9.158], [5.542, 8.158, 12.459], [9.396, 4.462, 7.013], [4.006, 2.903, 12.52], [4.301, 1.317, 10.442], [6.806, 7.455, 6.406], [1.114, 6.364, 7.3], [6.284, 1.548, 8.786], [2.072, 2.208, 8.889], [2.573, 7.153, 5.271], [4.028, 4.717, 8.892], [5.128, 5.672, 8.24], [8.36, 5.219, 14.692], [10.478, 8.804, 9.373], [6.64, 1.864, 7.22], [7.368, 5.939, 6.151], [2.323, 4.928, 11.92], [1.794, 0.282, 13.566], [10.225, 5.849, 12.879], [10.316, 2.064, 12.272], [9.496, 8.738, 6.478], [3.752, 9.564, 5.823], [1.523, 3.654, 6.779], [3.996, 1.345, 12.026], [0.748, 1.347, 9.328], [4.415, 4.173, 10.343], [0.493, 5.216, 5.083], [8.729, 7.822, 14.184], [6.892, 3.44, 6.943], [1.892, 9.29, 14.209], [9.544, 8.254, 8.039], [1.056, 6.641, 5.708], [7.525, 6.265, 12.508], [9.414, 8.875, 10.547], [0.551, 3.341, 12.999], [3.296, 7.754, 7.687], [2.926, 1.389, 6.562], [8.011, 1.134, 6.823], [0.253, 0.706, 13.174], [3.864, 4.403, 11.857], [10.473, 7.84, 5.526], [5.292, 7.533, 5.79], [9.605, 1.288, 6.795], [10.063, 10.273, 6.413], [5.273, 0.493, 9.487], [0.107, 3.94, 6.075], [7.954, 8.522, 5.936], [10.096, 2.412, 5.686], [6.032, 6.656, 12.02], [0.911, 1.865, 18.203], [7.465, 9.835, 12.943], [2.194, 3.574, 20.018], [8.913, 0.072, 21.4], [7.335, 1.551, 16.336], [4.912, 7.078, 19.824], [3.667, 0.075, 21.409], [6.328, 1.824, 20.299], [3.68, 5.381, 17.859], [1.933, 8.655, 16.09], [2.163, 2.018, 16.325], [10.164, 3.577, 19.814], [6.093, -0.118, 16.024], [10.163, 0.076, 19.818], [4.963, 1.828, 21.776], [5.994, 8.772, 18.226], [4.912, 0.078, 19.822], [1.08, 5.325, 20.3], [1.843, 5.269, 14.375], [8.645, -0.343, 16.43], [8.959, 1.964, 17.495], [10.161, 7.076, 19.814], [2.193, 7.077, 20.019], [3.422, 3.658, 16.125], [10.211, 1.827, 21.774], [7.771, 8.826, 21.823], [7.77, 5.32, 21.828], [7.5, 8.729, 15.555], [6.327, 8.825, 20.302], [3.701, 1.644, 17.566], [6.386, 3.637, 16.379], [2.52, 1.825, 21.835], [10.043, 6.923, 17.721], [10.168, 0.189, 17.668], [0.819, 3.56, 16.191], [2.521, 8.825, 21.834], [2.531, 1.336, 14.554], [3.665, 7.075, 21.411], [7.442, 0.074, 20.008], [4.913, 3.582, 19.824], [2.192, 0.075, 20.021], [7.772, 2.095, 14.65], [1.08, 1.824, 20.303], [6.128, 1.755, 18.165], [7.286, 5.497, 16.414], [6.125, 5.499, 18.138], [10.212, 8.821, 21.774], [8.916, 7.071, 21.4], [10.136, 3.555, 17.753], [7.769, 1.822, 21.823], [4.93, -0.018, 17.722], [4.723, 7.162, 17.564], [1.079, 8.824, 20.302], [2.196, 5.335, 16.308], [7.443, 3.575, 20.009], [3.276, 7.082, 16.057], [6.078, 7.143, 15.933], [3.494, 9.116, 17.394], [7.439, 7.073, 20.016], [3.665, 3.574, 21.41], [10.211, 5.322, 21.771], [8.916, 3.572, 21.399], [0.9, 5.321, 18.154], [8.357, 7.474, 16.868], [4.962, 5.326, 21.786], [0.714, 7.028, 16.145], [2.519, 5.325, 21.83], [4.797, 3.595, 17.631], [0.515, 8.782, 18.082], [8.889, 5.104, 17.562], [4.964, 8.827, 21.78], [6.325, 5.322, 20.307], [9.217, 9.286, 12.396], [8.368, 3.469, 13.639], [8.772, 2.302, 12.202], [7.751, 8.835, 9.655], [7.646, 1.207, 13.086], [1.129, 0.123, 16.377]]}, "run_times": ["melt and quench of 2 cells with the learned potential PET-MAD, 64 runs (150 atoms): 2,123 to 4,184 s each on 4 vCPUs (AMD EPYC, Intel Xeon).", "r²SCAN relaxation, 127 runs (150 atoms): 63 to 584 s each on 16 vCPUs (AMD EPYC, Intel Xeon).", "HSE06 single point, 4 runs (150 atoms): 293 to 664 s each on 16 vCPUs (AMD EPYC)."]}